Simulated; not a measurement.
{"formula": "CsLiMoO4", "space_group": "F-43m", "property": "Seebeck coefficient against doping and temperature", "of": {"carriers": "electrons"}, "method": {"name": "Boltzmann equation at a constant relaxation time, on HSE06's bands with spin–orbit coupling", "program": "The DFT code and BoltzTraP2 26.3.1", "known_error": "In our only tests with gaps over 1 eV in r²SCAN, on three oxides and TiCoSb, whose gaps reach 2.2 eV, it fell short of all 14 measured coefficients, typically by a third. Our tests had bands that were fitted to HSE06's levels at fewer k-points."}, "notes": ["Each mass is that of one parabolic band with as many electrons and the same conductivity or Seebeck coefficient.", "While one sign of carrier conducts, the coefficient depends on how the relaxation time changes with energy, and not on its length. The second set of values has scattering in proportion to the density of states, which in doped crystals missed measurements by more, nearly always falling short, and sometimes had the wrong sign.", "Doping only moves the Fermi level in the static crystal's bands, which is crude at 10²¹ per cm³. Phonon drag and polarons are left out, and whether the crystal can be so doped or so heated isn't calculated.", "The remaining notes are on the crystal's structure and ground state.", "A real form can lie above another if it is made at high pressure or temperature. DFT can also misrank two forms, as r²SCAN puts rutile above anatase, and hcp Co above bcc.", "In a wide-gap oxide of Ti, V, Nb, Ta, Mo or W, the gap in r²SCAN is typically 0 to 15% below the measured edge of absorption, by our tests."], "caution": "Some of these results are doubtful; see the notes after them.", "structure": {"cell": {"a": 8.415}, "sites": [["Cs", "4a", 0, 0, 0], ["Li", "4c", 0.25, 0.25, 0.25], ["Mo", "4b", 0.5, 0.5, 0.5], ["O", "16e", 0.379, 0.379, 0.379]], "relaxed_in": "r²SCAN", "starting_structure": "a calculated one from the Materials Project"}, "values": {"net_doping_per_cm3": [1e+18, 1e+19, 1e+20, 1e+21], "seebeck_coefficient_microvolt_per_K": {"300 K": [-702, -503, -307, -131], "600 K": [-784, -586, -388, -195], "900 K": [-821, -623, -425, -228]}, "seebeck_coefficient_with_scattering_by_density_of_states_microvolt_per_K": {"300 K": [-649, -450, -254, -79], "600 K": [-732, -534, -336, -147], "900 K": [-787, -589, -391, -200]}, "conductivity_over_relaxation_time_1e18_per_ohm_m_s": {"300 K": [0.011, 0.11, 1.1, 10], "600 K": [0.0088, 0.088, 0.87, 8.1], "900 K": [0.0069, 0.069, 0.69, 6.5]}, "fermi_level_above_the_conduction_band_bottom_eV": {"300 K": [-0.15, -0.09, -0.03, 0.05], "600 K": [-0.36, -0.24, -0.12, 0.01], "900 K": [-0.59, -0.41, -0.23, -0.04]}, "conductivity_mass_in_electron_masses": {"300 K": [2.5, 2.5, 2.5, 2.8], "600 K": [3.2, 3.2, 3.2, 3.5], "900 K": [4.1, 4.1, 4.1, 4.3]}, "seebeck_mass_in_electron_masses": {"300 K": [5.0, 5.0, 5.0, 5.1], "600 K": [4.7, 4.7, 4.7, 4.6], "900 K": [4.2, 4.2, 4.2, 4.1]}, "highest_power_factor_over_relaxation_time_1e10_W_per_m_K2_s": {"300 K": 18, "600 K": 31, "900 K": 34}, "doping_at_that_power_factor_per_cm3": {"300 K": 8e+20, "600 K": 1e+21, "900 K": 1e+21}, "seebeck_coefficient_at_that_power_factor_microvolt_per_K": {"300 K": -146, "600 K": -195, "900 K": -228}, "gap_of_these_bands_eV": 5.98}, "ground_state": {"method": "r²SCAN", "program": "dft", "energy_above_hull_meV_per_atom": 7, "magnetic_order": "none"}, "notes_on_the_results": {"notes": ["HSE06's levels were calculated at every k-point. A rough fit to them, from r²SCAN's bands, served only to choose the first of those k-points.", "The bands have a gap of 5.98 eV, against a gap of 4.91 eV in r²SCAN with spin–orbit coupling.", "Within 0.3 eV of their bottom, the conduction bands have minima at X (3 valleys), at Γ (one valley, 0.14 eV higher) and at Γ (one valley, shared by 2 bands, 0.19 eV higher). Valleys with a barrier of under 15 meV between them count as one. Where two bands cross, the interpolation can make the crossing look like a valley.", "The sums count the calculated bands' states within 1.2 eV of the band edges, with BoltzTraP2's limit on the Fermi function's argument (fd._FD_XMAX) set to 60. For the second set, our script finds the mean squared velocity at each energy in bins of 0.005 meV, on up to eight randomly shifted k-meshes.", "BoltzTraP2 interpolated the bands from 58 k-points that symmetry leaves distinct, and misses further points near the edges by about 1 meV. As a check, the sums were repeated with those further points in the interpolation, with other random shifts. That changes the given tables of Seebeck coefficients and conductivities by 1% or less, with a coefficient's size taken as at least 86 μV/K and at most 500.", "The highest power factor is sought among the dopings of 10¹⁷ to 10²¹ per cm³ that give the coefficient the carriers' own sign, and leave the Fermi level within 0.5 eV of the gap. At 600 and 900 K it is still rising at one of those limits.", "The remaining notes are on the crystal's structure and ground state.", "The crystal lies 7 meV per atom above another structure of this formula, one from OQMD in space group Cc."]}, "run_times": {"this_property": ["r²SCAN+SOC single point with band energies, 3 runs (7 atoms, 4×4×4 k-mesh): from 11 s (bands at 3 k-points) to 19 s (bands at 20 k-points) on 4 vCPUs (Intel Xeon), summing to 43 s.", "r²SCAN+SOC single point with band energies (7 atoms, 4×4×4 k-mesh, bands at 80 k-points): 7 s on 16 vCPUs (AMD EPYC).", "Gaussian-process model of a hybrid's correction to the bands, 4 runs: 2 to 4 s each on 4 vCPUs (AMD EPYC), summing to 10 s.", "HSE06+SOC single point with band energies, 3 runs (7 atoms, 4×4×4 k-mesh, light settings): from 54 s to 1.8 min (both of those: bands at 17 k-points) on 16 vCPUs, summing to 3.8 min.", "HSE06+SOC single point with band energies (7 atoms, 4×4×4 k-mesh, bands at 98 k-points, light settings): 8.7 min on 16 vCPUs (Intel Xeon).", "BoltzTraP2, band interpolation and Boltzmann transport, 2 runs (7 atoms, 18 bands): 31 s (98 irreducible k-points) and 32 s (58 irreducible k-points) on 4 vCPUs (AMD EPYC).", "BoltzTraP2, band interpolation and search for valleys (7 atoms, 18 bands, 58 irreducible k-points): 4 s on 4 vCPUs (AMD EPYC).", "Together these used 3.5 vCPU-hours."]}}